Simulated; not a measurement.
{"formula": "HfTi2Ni3PdAs4", "space_group": "Pm", "property": "phonon spectrum", "method": {"name": "harmonic phonons by finite displacements in r²SCAN", "program": "The DFT code for the forces and phonopy 4.13 for the interpolation, with our own scripts for the force constants and sums", "known_error": "In our tests on crystals that r²SCAN makes metals without moments, the entropy at 298 K was typically 2% from the measured one and at worst 13% too low (13 crystals), the highest optical frequency at Γ, without any longitudinal shift, typically 4% and at worst 14% (14), and the zone's boundary wasn't tested."}, "notes": ["The force constants are from frozen waves at 8 distinct wavevectors, on a superlattice that is at least 7 Å across.", "The electrons are smeared by 0.15 eV, which weakens any anomaly that comes from the Fermi surface.", "On a superlattice under 10 Å across the displacements may be off by 5% or more, since it has few of the long waves on which they rest.", "The sums over the modes are given whether or not the crystal survives to each temperature, and leave out anharmonicity, thermal expansion and the electrons' part.", "The k-points can move a metal's low modes far: in our tests a denser mesh raised one by half in one metal, and made a large imaginary one real in another.", "An instability that the Fermi surface causes between the calculated wavevectors could be missed, as could a weak one to a uniform strain.", "The Debye temperature is that of a Debye spectrum with the same mean frequency, and can lie far from the usual one, which rests on the sound waves.", "The dispersion's lines are in the reciprocal axes of the conventional cell, and run from Γ up to the wave that doubles the primitive cell. A point with * is interpolated, which is least sure for the lowest branches, and can make a real mode imaginary. On a superlattice under 10 Å across, a low mode with * can be off by half or more, as one was in our test of HfVGe.", "Wavevectors q are in the reciprocal axes of the conventional cell.", "The values leave out spin–orbit coupling."], "caution": "Some of these results are doubtful; see the notes after them.", "structure": {"cell": {"a": 6.318, "b": 3.748, "c": 7.221, "beta": 90.35}, "sites": [["Hf", "1a", 0, 0, 0], ["Ti", "1b", 0.0697, 0.5, 0.3839], ["Ti", "1b", 0.5541, 0.5, 0.5006], ["Ni", "1a", 0.3763, 0, 0.2559], ["Ni", "1a", 0.9141, 0, 0.6321], ["Ni", "1b", 0.1593, 0.5, 0.7481], ["Pd", "1b", 0.6764, 0.5, 0.1197], ["As", "1a", 0.2887, 0, 0.582], ["As", "1a", 0.7786, 0, 0.3329], ["As", "1b", 0.2882, 0.5, 0.0682], ["As", "1b", 0.7701, 0.5, 0.7886]], "relaxed_in": "r²SCAN", "starting_structure": "a calculated one from the Open Quantum Materials Database"}, "values": {"has_imaginary_modes": false, "highest_frequency_cm-1": 310, "optical_frequencies_at_gamma_cm-1": [92, 95, 104, 111, 116, 128, 130, 135, 147, 149, 160, 173, 178, 180, 186, 198, 205, 207, 219, 238, 238, 245, 251, 254, 255, 261, 277, 282, 290, 308], "frequencies_at_zone_boundary_cm-1": {"q = (1/2, 0, 0)": [53, 56, 82, 84, 97, 108, 114, 117, 121, 128, 136, 145, 150, 159, 164, 171, 181, 186, 196, 204, 209, 227, 232, 237, 239, 251, 258, 259, 259, 277, 280, 281, 307], "q = (0, 0, 1/2)": [59, 59, 64, 68, 104, 110, 114, 123, 129, 134, 135, 140, 148, 152, 161, 173, 175, 190, 197, 204, 207, 225, 237, 238, 244, 250, 255, 255, 265, 275, 282, 291, 310], "q = (1/2, 0, 1/2)": [68, 70, 84, 87, 99, 104, 105, 125, 129, 135, 138, 149, 152, 159, 170, 171, 175, 180, 191, 203, 205, 226, 232, 236, 238, 250, 252, 259, 265, 277, 280, 281, 305], "q = (1/2, 1/2, 1/2)": [81, 88, 99, 105, 111, 116, 118, 121, 134, 134, 138, 151, 158, 164, 168, 173, 184, 194, 197, 199, 205, 217, 229, 235, 242, 252, 257, 266, 269, 280, 283, 284, 306], "q = (1/2, 1/2, 0)": [82, 89, 100, 101, 112, 115, 116, 120, 128, 134, 137, 151, 155, 166, 168, 177, 183, 190, 196, 200, 209, 218, 229, 235, 243, 252, 254, 266, 273, 280, 283, 283, 306], "q = (0, 1/2, 1/2)": [87, 95, 96, 106, 109, 117, 119, 123, 128, 134, 137, 139, 157, 163, 168, 179, 187, 187, 190, 199, 216, 227, 230, 234, 238, 251, 256, 261, 267, 276, 287, 290, 306], "q = (0, 1/2, 0)": [88, 95, 99, 105, 109, 115, 115, 123, 123, 137, 137, 139, 155, 164, 169, 180, 186, 187, 193, 202, 215, 225, 229, 234, 235, 252, 256, 261, 268, 275, 290, 290, 307]}, "dispersion_cm-1": {"(ζ, 0, 0)": {"ζ = 0": [0, 0, 0, 92, 95, 104, 111, 116, 128, 130, 135, 147, 149, 160, 173, 178, 180, 186, 198, 205, 207, 219, 238, 238, 245, 251, 254, 255, 261, 277, 282, 290, 308], "ζ = 1/4*": [33, 37, 63, 90, 91, 106, 111, 114, 125, 129, 138, 144, 150, 162, 172, 172, 180, 186, 197, 204, 208, 221, 237, 238, 244, 248, 256, 256, 260, 278, 280, 287, 308], "ζ = 1/2": [53, 56, 82, 84, 97, 108, 114, 117, 121, 128, 136, 145, 150, 159, 164, 171, 181, 186, 196, 204, 209, 227, 232, 237, 239, 251, 258, 259, 259, 277, 280, 281, 307]}, "(0, ζ, 0)": {"ζ = 0": [0, 0, 0, 92, 95, 104, 111, 116, 128, 130, 135, 147, 149, 160, 173, 178, 180, 186, 198, 205, 207, 219, 238, 238, 245, 251, 254, 255, 261, 277, 282, 290, 308], "ζ = 1/4*": [59, 61, 92, 99, 101, 108, 116, 119, 127, 135, 136, 148, 155, 158, 166, 174, 177, 189, 198, 202, 215, 222, 224, 239, 243, 250, 253, 263, 267, 278, 282, 288, 308], "ζ = 1/2": [88, 95, 99, 105, 109, 115, 115, 123, 123, 137, 137, 139, 155, 164, 169, 180, 186, 187, 193, 202, 215, 225, 229, 234, 235, 252, 256, 261, 268, 275, 290, 290, 307]}, "(0, 0, ζ)": {"ζ = 0": [0, 0, 0, 92, 95, 104, 111, 116, 128, 130, 135, 147, 149, 160, 173, 178, 180, 186, 198, 205, 207, 219, 238, 238, 245, 251, 254, 255, 261, 277, 282, 290, 308], "ζ = 1/4*": [31, 34, 63, 86, 87, 103, 113, 124, 128, 131, 135, 146, 149, 156, 170, 173, 178, 189, 197, 205, 207, 222, 237, 238, 244, 251, 254, 255, 263, 276, 282, 291, 309], "ζ = 1/2": [59, 59, 64, 68, 104, 110, 114, 123, 129, 134, 135, 140, 148, 152, 161, 173, 175, 190, 197, 204, 207, 225, 237, 238, 244, 250, 255, 255, 265, 275, 282, 291, 310]}}, "density_of_states": {"bin_width_cm-1": 20, "percent_of_modes": [0, 0, 1, 3, 7, 10, 11, 8, 10, 8, 6, 9, 10, 8, 6, 3]}, "mean_frequency_cm-1": 184, "mean_frequency_by_element_cm-1": {"Hf": 122, "Ti": 219, "Ni": 182, "Pd": 135, "As": 195}, "debye_temperature_of_the_mean_frequency_K": 352, "widest_gap_cm-1": 14, "branch_groups": [{"branches": 32, "range_cm-1": [0, 291], "kinetic_energy_percent": {"As": 36, "Ni": 28, "Ti": 17}}, {"branches": 1, "range_cm-1": [305, 310], "kinetic_energy_percent": {"As": 50, "Ti": 45}}], "zero_point_energy_meV_per_atom": 34.2, "vibrational_free_energy_meV_per_atom": {"50 K": 34, "100 K": 31, "200 K": 14, "298 K": -13, "600 K": -138, "1000 K": -364}, "vibrational_entropy_J_per_K_mol_atoms": {"50 K": 2.3, "100 K": 9.2, "200 K": 21.9, "298 K": 30.9, "600 K": 47.6, "1000 K": 60.2}, "isochoric_heat_capacity_J_per_K_mol_atoms": {"50 K": 5.7, "100 K": 14.5, "200 K": 21.3, "298 K": 23.2, "600 K": 24.5, "1000 K": 24.8}, "isochoric_specific_heat_at_298_K_J_per_g_K": 0.298, "mean_on_site_force_constant_N_per_m": {"Hf": 178, "Ti": 145, "Ni": 126, "Pd": 133, "As": 190}, "rms_displacement_along_one_axis_at_298_K_Å": {"Hf": 0.066, "Ti": 0.072, "Ni": 0.078, "Pd": 0.078, "As": 0.071}, "rms_displacement_along_one_axis_at_0_K_Å": {"Hf": 0.03, "Ti": 0.042, "Ni": 0.042, "Pd": 0.037, "As": 0.037}, "rms_displacement_by_axis_at_298_K_Å": {"Hf": {"a": 0.069, "b": 0.066, "c": 0.063}, "Ti": {"a": 0.07, "b": 0.074, "c": 0.071}, "Ni": {"a": 0.084, "b": 0.075, "c": 0.075}, "Pd": {"a": 0.074, "b": 0.087, "c": 0.074}, "As": {"a": 0.071, "b": 0.067, "c": 0.073}}}, "ground_state": {"method": "r²SCAN", "program": "dft", "energy_above_hull_meV_per_atom": 12, "magnetic_order": "none"}, "notes_on_the_results": {"notes": ["The zone's boundary is listed only where a wave doubles the cell. The softest mode there has 33% of its kinetic energy on As, 28% on Hf, 17% on Ni and 13% on Pd, and moves the atoms mostly along c.", "It's calculated as a metal, without LO–TO splitting, so if the real crystal has a gap, the top of each band of modes may be too low."]}, "run_times": {"this_property": ["r²SCAN single point, 179 runs: from 18 s (11 atoms, 384 k-points) to 3.6 min (22 atoms, 192 k-points) on 16 vCPUs, summing to 4.2 h.", "phonopy, phonon spectrum and thermal properties from given force constants (11 atoms): 2 s on 4 vCPUs (AMD EPYC).", "phonopy, phonon density of states from given force constants (11 atoms): 2 s on 4 vCPUs (AMD EPYC).", "phonopy, phonon dispersion from given force constants (11 atoms): 2 s on 4 vCPUs (AMD EPYC).", "Together these used 67 vCPU-hours."]}}